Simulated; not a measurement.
{"subject": "A step of wet etching: the B–O bond of B(OH)₂–OSi(OH)₃, attacked in water by H₂O₂, keeping its O–O bond, with 3 further water molecules", "context": "The cluster is a free molecule that stands for one site of borosilicate glass, with no lattice to hold it. The etchant is met in peroxide baths. Clusters and etchants are crossed systematically, so this needn't be a workable etch, and one step's rate isn't a film's etch rate.", "cluster_smiles": "O[Si](O)(O)[O:2][B:1](O)O", "etchant_smiles": "[OH:3]O", "numbered_atoms": "1 is the centre, 2 leaves it, and 3 or an atom like it attacks. Protons on N, O, S and halogens are free to move, so the names are of the starting forms.", "total_charge": 0, "method": {"search": "A learned potential (OrbMol-v2), with a correction for the solvent that we fitted to DFT, searched at random for the complexes, intermediates and saddles, with protons passing directly or by way of the other molecules. It kept only paths on which the named etchant breaks the named bond, though a water may bind the centre too, and which leave the cluster's other bonds whole. So an attack by another of the molecules, on another bond or on a capping group may be faster. Most of that search ran on a quicker network that we taught to copy the potential, which then refined the lowest. All structures are closed shells, so no path by way of radicals, or of the solid's own electrons and holes, was searched.", "structures_and_vibrations": "B3LYP-D4 in PySCF, in a C-PCM continuum of water with SMD's radii (but at least 2 Å for metals), then converged the lowest candidates, followed each saddle downhill to both its ends by relaxations in short steps, and gave the vibrations, by differences of its forces. Its basis is def2-SVP on H to F, and def2-TZVP on heavier atoms without the main groups' f functions, with diffuse functions on N, chalcogens and halogens. Every structure, vibration and energy here is from DFT or beyond. ", "energies": "Final energies are single points by PySCF, in the def2-TZVPD basis with density fitting, in SMD's continuum of water at 25 °C, with SMD18's radii for Br and I and at least 2 Å for each metal. Elements past Kr have def2's scalar-relativistic core potentials, and there is no other relativity, no spin–orbit coupling and no counterpoise correction. The second continuum is C-PCM, with 1.2 times the van der Waals radii (1.32 Å for H, and at least 2.4 Å for metals) and no surface tensions. The values in a vacuum are on the same structures. There most ions with two or more negative charges don't bind their last electrons, which only the basis holds in. CCSD(T) is a composite estimate of its basis limit in a vacuum, with ωB97M-V's solvation energy added: Hartree–Fock in quadruple zeta, MP2's correlation extrapolated from triple and quadruple zeta (both by PySCF), and Psi4's DLPNO-CCSD(T) less its local MP2 in triple zeta, with its normal cut-offs, but for a tight one on pairs and looser ones on triples. The bases are jun-cc-pV(n+d)Z for H, B to F and Al to Cl, cc-pwCVnZ for the d block, and aug-cc-pwCVnZ less its highest diffuse shell for the heavier p block, with core potentials from Cu on. The d block's outer cores and the heavier p block's d shells are correlated, and other cores are frozen. On 14 small reactions of ours, the local approximation was 0.014 eV (0.6% of their mean size) from canonical CCSD(T) on average, and at most 0.04 eV (3%), and bound every complex a little too weakly. ωB97M-V was repeated in def2-QZVPPD, as a check of the basis. Psi4 repeated ωB97M-V as a second code, with PCMSolver's IEF-PCM on the same spheres, in the median of five tilings. It began from PySCF's orbitals in a small basis, and took from PySCF SMD's surface tensions and any core potentials' integrals.", "charges_and_bond_orders": "Charges, Wiberg's bond orders (both in intrinsic atomic orbitals) and frontier levels are ωB97M-V's in SMD. Atoms are numbered by their lines in that point's own structure, and angles are in degrees.", "free_energies": "A free energy adds to each method's energy the zero-point and thermal terms of a rigid rotor and harmonic oscillator, with Grimme's free-rotor entropy for soft modes, at 1 mol/L. Each state is the lowest arrangement that was found for it, with no symmetry number or entropy of conformers, so values are for one bond. Changes of conformer and of hydrogen bonds, the moves of protons away from an intermediate's centre or within the reactants' and products' complexes, and a metal's uptake of water are all taken to be fast.", "barriers_and_rates": "The barrier is the largest rise in free energy along the path, from the separate reactants, their complex, or any intermediate that is reached before that rise's top. B3LYP-D4, with estimated thermal terms, judges which minima off the path are so reached. But where such a minimum seemed deep enough to raise the barrier, and its way in lay within about 30 kJ/mol of that top, ωB97M-V at 25 °C settles it for all methods. Every method's barrier is along the path that is lowest by ωB97M-V, which needn't be its own lowest. Rates are Eyring's, with no tunnelling or recrossing. The continuum is that of pure water at 25 °C at every temperature, which is a rough stand-in for a hot or concentrated bath, and its own entropy is counted in the energy. Bringing molecules together costs a gas's entropy here, so a barrier from the separate reactants probably grows too fast with temperature, by roughly 15 kJ/mol in 100 K, and these rates give no reliable activation energy."}, "known_errors": "These calculations missed their check against measurements, in every method. On 31 measured rates of molecules in water, ωB97M-V's barriers are 13 kJ/mol (17%) off on average, which is over a hundredfold in rate. It orders 49 of 53 clearly different pairs of molecules' rates rightly, but its differences are about as far off as the measured ones are large. Against 19 etch rates of Si, Ge and their compounds, each taken as one site's barrier, it's 27 kJ/mol (30%) off, and orders only 16 of 21 clear pairs rightly, so it doesn't predict selectivities. Its 22 activation energies are 30 kJ/mol (51%) too low on average. No molecule tested an oxidation, fluoride's attack on Si, or any bond of Si or Ge but Si–O, and nothing tested HfO₂, ZrO₂, a low-k film or any III–V compound but AlN. For four reactions of fluoroborates, ωB97M-V's barriers are 16 kJ/mol (17%) off on average. In our own tests, three new searches in place of the one, with an earlier and less thorough way of following them up, moved 102 barriers by 4 kJ/mol (6%) on average, 13 of them by over 10, and by at most 26. Converging and vibrating the structures again in a triple-zeta basis on every atom moved 21 smaller cases' barriers by 1.2 kJ/mol (1.4%) on average, and by at most 4. The forces leave out the grid's response. Adding it, on a finer grid, moved 34 structures' free energies by 0.3 kJ/mol on average (0.4% of a typical barrier), and by at most 3.", "separate_reactants": {"about": "The zero of every level is the cluster alone at 1 mol/L, and the etchant together with its waters at 1 mol/L, each in the continuum.", "cluster": {"centre": "B2", "centre's_charge": 0.99, "centre's_neighbours": [{"atoms": "B2–O4", "group": "O(Si), which leaves", "length_ang": 1.375, "bond_order": 0.94, "charge": -0.89, "hydrogen_bonds_accepted": 0}, {"atoms": "B2–O1", "group": "OH", "length_ang": 1.367, "bond_order": 1.01, "charge": -0.75, "hydrogen_bonds_accepted": 0, "angle_from_the_leaving_atom": 121}, {"atoms": "B2–O3", "group": "OH", "length_ang": 1.369, "bond_order": 1.0, "charge": -0.75, "hydrogen_bonds_accepted": 0, "angle_from_the_leaving_atom": 119}], "highest_filled_eV": -11.565, "lowest_empty_eV": 0.49}, "etchant_with_its_waters": {"molecules": "H₂O₂ + 3 H₂O", "highest_filled_eV": -10.452}}, "mechanism": "associative: the centre takes a new group, and the bond breaks afterwards", "lowest_path_found": [{"point": "the reactants' complex", "molecules": "BSiH₅O₆ + H₂O₂ + 3 H₂O", "free_energy_at_25_C_kJ_per_mol": {"ωB97M-V": 19.2, "PBE0-D3(BJ)": 12.5, "r²SCAN-D4": 9.9, "LC-ωPBE-D3(BJ)": 22.7, "ωB97M-V in C-PCM": 17.3}, "energy_without_thermal_terms_by_ωB97M-V_kJ_per_mol": -50.8, "centre": "B6", "centre's_charge": 0.96, "centre's_neighbours": [{"atoms": "B6–O5", "group": "O(Si), which leaves", "length_ang": 1.373, "bond_order": 0.95, "charge": -0.87, "hydrogen_bonds_accepted": 0}, {"atoms": "B6–O7", "group": "OH", "length_ang": 1.37, "bond_order": 1.01, "charge": -0.74, "hydrogen_bonds_accepted": 0, "angle_from_the_leaving_atom": 117}, {"atoms": "B6–O8", "group": "OH", "length_ang": 1.371, "bond_order": 1.0, "charge": -0.75, "hydrogen_bonds_accepted": 1, "angle_from_the_leaving_atom": 124}]}, {"point": "saddle 1", "what": "Between the two ends of its descents, B6–O10 forms and H20 moves from O10 to O11.", "unstable_mode_per_cm": "500i", "that_mode_mostly_changes": ["O11–H20", "O10–H20"], "free_energy_at_25_C_kJ_per_mol": {"ωB97M-V": 47.1, "PBE0-D3(BJ)": 40.6, "r²SCAN-D4": 31.3, "LC-ωPBE-D3(BJ)": 45.1, "ωB97M-V in C-PCM": 50.0}, "energy_without_thermal_terms_by_ωB97M-V_kJ_per_mol": -11.5, "note": "By ωB97M-V, with the thermal terms, it lies under a neighbouring minimum, and so is no barrier from that side.", "centre": "B6", "centre's_charge": 0.88, "centre's_neighbours": [{"atoms": "B6–O5", "group": "O(Si), which leaves", "length_ang": 1.437, "bond_order": 0.81, "charge": -0.9, "hydrogen_bonds_accepted": 0}, {"atoms": "B6–O7", "group": "OH", "length_ang": 1.428, "bond_order": 0.88, "charge": -0.79, "hydrogen_bonds_accepted": 0, "angle_from_the_leaving_atom": 112}, {"atoms": "B6–O8", "group": "OH", "length_ang": 1.447, "bond_order": 0.81, "charge": -0.76, "hydrogen_bonds_accepted": 1, "angle_from_the_leaving_atom": 109}, {"atoms": "B6–O10", "group": "OH(O)", "length_ang": 1.622, "bond_order": 0.53, "charge": -0.35, "hydrogen_bonds_accepted": 0, "angle_from_the_leaving_atom": 108}], "other_changing_bonds": [{"atoms": "O10–H20", "length_ang": 1.193, "bond_order": 0.43}, {"atoms": "O11–H20", "length_ang": 1.226, "bond_order": 0.4}]}, {"point": "intermediate 1", "what": "an adduct", "molecules": "BSiH₆O₈⁻ + H₃O⁺ + 2 H₂O", "free_energy_at_25_C_kJ_per_mol": {"ωB97M-V": 49.2, "PBE0-D3(BJ)": 41.5, "r²SCAN-D4": 31.7, "LC-ωPBE-D3(BJ)": 47.6, "ωB97M-V in C-PCM": 55.1}, "energy_without_thermal_terms_by_ωB97M-V_kJ_per_mol": -21.3, "centre": "B6", "centre's_charge": 0.88, "centre's_neighbours": [{"atoms": "B6–O5", "group": "O(Si), which leaves", "length_ang": 1.453, "bond_order": 0.79, "charge": -0.9, "hydrogen_bonds_accepted": 0}, {"atoms": "B6–O7", "group": "OH", "length_ang": 1.439, "bond_order": 0.86, "charge": -0.8, "hydrogen_bonds_accepted": 0, "angle_from_the_leaving_atom": 109}, {"atoms": "B6–O8", "group": "OH", "length_ang": 1.497, "bond_order": 0.7, "charge": -0.72, "hydrogen_bonds_accepted": 1, "angle_from_the_leaving_atom": 108}, {"atoms": "B6–O10", "group": "O(O)", "length_ang": 1.517, "bond_order": 0.67, "charge": -0.44, "hydrogen_bonds_accepted": 1, "angle_from_the_leaving_atom": 112}]}, {"point": "saddle 2", "what": "Between the two ends of its descents, H26 moves from O13 to O5.", "unstable_mode_per_cm": "594i", "that_mode_mostly_changes": ["O5–H26", "O13–H26"], "free_energy_at_25_C_kJ_per_mol": {"ωB97M-V": 57.8, "PBE0-D3(BJ)": 53.2, "r²SCAN-D4": 41.5, "LC-ωPBE-D3(BJ)": 57.4, "ωB97M-V in C-PCM": 68.8}, "energy_without_thermal_terms_by_ωB97M-V_kJ_per_mol": -6.2, "centre": "B6", "centre's_charge": 0.89, "centre's_neighbours": [{"atoms": "B6–O5", "group": "O(Si), which leaves", "length_ang": 1.552, "bond_order": 0.62, "charge": -0.82, "hydrogen_bonds_accepted": 1}, {"atoms": "B6–O7", "group": "OH", "length_ang": 1.444, "bond_order": 0.83, "charge": -0.76, "hydrogen_bonds_accepted": 1, "angle_from_the_leaving_atom": 106}, {"atoms": "B6–O8", "group": "OH", "length_ang": 1.433, "bond_order": 0.86, "charge": -0.79, "hydrogen_bonds_accepted": 0, "angle_from_the_leaving_atom": 110}, {"atoms": "B6–O9", "group": "O(O)", "length_ang": 1.492, "bond_order": 0.7, "charge": -0.44, "hydrogen_bonds_accepted": 1, "angle_from_the_leaving_atom": 108}], "other_changing_bonds": [{"atoms": "O5–H26", "length_ang": 1.221, "bond_order": 0.39}, {"atoms": "O13–H26", "length_ang": 1.196, "bond_order": 0.43}]}, {"point": "intermediate 2", "what": "an adduct", "molecules": "BSiH₇O₈ + 3 H₂O", "free_energy_at_25_C_kJ_per_mol": {"ωB97M-V": 56.4, "PBE0-D3(BJ)": 54.9, "r²SCAN-D4": 45.0, "LC-ωPBE-D3(BJ)": 59.2, "ωB97M-V in C-PCM": 60.0}, "energy_without_thermal_terms_by_ωB97M-V_kJ_per_mol": -13.2, "centre": "B6", "centre's_charge": 0.9, "centre's_neighbours": [{"atoms": "B6–O5", "group": "OH(Si), which leaves", "length_ang": 1.662, "bond_order": 0.49, "charge": -0.79, "hydrogen_bonds_accepted": 0}, {"atoms": "B6–O7", "group": "OH", "length_ang": 1.426, "bond_order": 0.86, "charge": -0.75, "hydrogen_bonds_accepted": 1, "angle_from_the_leaving_atom": 106}, {"atoms": "B6–O8", "group": "OH", "length_ang": 1.413, "bond_order": 0.9, "charge": -0.78, "hydrogen_bonds_accepted": 0, "angle_from_the_leaving_atom": 107}, {"atoms": "B6–O9", "group": "O(O)", "length_ang": 1.463, "bond_order": 0.75, "charge": -0.43, "hydrogen_bonds_accepted": 1, "angle_from_the_leaving_atom": 105}]}, {"point": "saddle 3", "what": "Between the two ends of its descents, B6–O5 breaks.", "unstable_mode_per_cm": "171i", "that_mode_mostly_changes": ["O5–B6"], "free_energy_at_25_C_kJ_per_mol": {"ωB97M-V": 57.0, "PBE0-D3(BJ)": 56.9, "r²SCAN-D4": 47.5, "LC-ωPBE-D3(BJ)": 62.4, "ωB97M-V in C-PCM": 57.4}, "energy_without_thermal_terms_by_ωB97M-V_kJ_per_mol": -12.4, "centre": "B6", "centre's_charge": 0.92, "centre's_neighbours": [{"atoms": "B6–O5", "group": "OH(Si), which leaves", "length_ang": 1.868, "bond_order": 0.34, "charge": -0.82, "hydrogen_bonds_accepted": 0}, {"atoms": "B6–O7", "group": "OH", "length_ang": 1.402, "bond_order": 0.91, "charge": -0.74, "hydrogen_bonds_accepted": 1, "angle_from_the_leaving_atom": 102}, {"atoms": "B6–O8", "group": "OH", "length_ang": 1.393, "bond_order": 0.94, "charge": -0.76, "hydrogen_bonds_accepted": 0, "angle_from_the_leaving_atom": 103}, {"atoms": "B6–O9", "group": "O(O)", "length_ang": 1.435, "bond_order": 0.8, "charge": -0.42, "hydrogen_bonds_accepted": 1, "angle_from_the_leaving_atom": 102}]}, {"point": "the products' complex", "molecules": "SiH₄O₄ + BH₃O₄ + 3 H₂O", "free_energy_at_25_C_kJ_per_mol": {"ωB97M-V": 26.1, "PBE0-D3(BJ)": 21.3, "r²SCAN-D4": 14.9, "LC-ωPBE-D3(BJ)": 29.8, "ωB97M-V in C-PCM": 26.6}, "energy_without_thermal_terms_by_ωB97M-V_kJ_per_mol": -38.0, "centre": "B6", "centre's_charge": 0.95, "centre's_neighbours": [{"atoms": "B6–O5", "group": "OH(Si), which leaves", "length_ang": 3.502, "bond_order": 0, "charge": -0.93, "hydrogen_bonds_accepted": 0}, {"atoms": "B6–O7", "group": "OH", "length_ang": 1.36, "bond_order": 1.03, "charge": -0.73, "hydrogen_bonds_accepted": 1}, {"atoms": "B6–O8", "group": "OH", "length_ang": 1.358, "bond_order": 1.04, "charge": -0.73, "hydrogen_bonds_accepted": 0}, {"atoms": "B6–O10", "group": "O(O)", "length_ang": 1.401, "bond_order": 0.88, "charge": -0.41, "hydrogen_bonds_accepted": 1}]}], "barrier": {"at_25_C_kJ_per_mol": {"ωB97M-V": 57.8, "PBE0-D3(BJ)": 56.9, "r²SCAN-D4": 47.5, "LC-ωPBE-D3(BJ)": 62.4, "ωB97M-V in C-PCM": 68.8}, "range_over_the_methods_kJ_per_mol": 21.3, "that_range_as_percent_of_ωB97M-V's_barrier": 37, "by_ωB97M-V_it_runs": "from the separate reactants to saddle 2", "its_parts_by_ωB97M-V_kJ_per_mol": {"energy_in_a_vacuum": 1.8, "the_continuum": -8.1, "zero_point_energy": 1.9, "thermal_enthalpy": -6.7, "minus_T_times_entropy": 68.7}, "the_same_rise_by_the_structures'_B3LYP-D4_kJ_per_mol": 47.9, "the_same_rise_in_repeats_kJ_per_mol": {"ωB97M-V/def2-QZVPPD": 63.0, "ωB97M-V by Psi4": 58.2}}, "rates": [{"celsius": 25, "barrier_by_ωB97M-V_kJ_per_mol": 57.8, "log10_of_the_rate_per_second_with_1_mol_per_L_of_etchant": {"ωB97M-V": 2.7, "PBE0-D3(BJ)": 2.8, "r²SCAN-D4": 4.5, "LC-ωPBE-D3(BJ)": 1.9, "ωB97M-V in C-PCM": 0.7}, "log10_of_the_dilute_rate_constant_from_the_separate_reactants_by_ωB97M-V_L_per_mol_s": 2.7}, {"celsius": 80, "barrier_by_ωB97M-V_kJ_per_mol": 70.2, "log10_of_the_rate_per_second_with_1_mol_per_L_of_etchant": {"ωB97M-V": 2.5, "PBE0-D3(BJ)": 2.7, "r²SCAN-D4": 4.1, "LC-ωPBE-D3(BJ)": 1.9, "ωB97M-V in C-PCM": 0.8}}], "net_reaction": {"about": "That bond's reaction with the neutral reagent, between separate molecules in the continuum with no explicit water, each at 1 mol/L but for water, which is pure. Against eight measured equilibria, ωB97M-V's net reactions are 28 kJ/mol (109%) too favourable for the four in which HF replaces a borate's OH, and 6 (47%) off on average for the rest.", "smiles": "OB(O)O[Si](O)(O)O + OO >> OOB(O)O + O[Si](O)(O)O", "free_energy_at_25_C_kJ_per_mol": {"ωB97M-V": 6.3, "PBE0-D3(BJ)": 5.6, "r²SCAN-D4": 2.5, "LC-ωPBE-D3(BJ)": 7.6, "CCSD(T)": 6.0, "ωB97M-V in C-PCM": 6.3}, "energy_without_thermal_terms_by_ωB97M-V_kJ_per_mol": 10.9}, "other_saddles_or_held_points": {"about": "These are the structures' own B3LYP-D4 energies, with no thermal terms, above the reactants' complex. None is on the paths above.", "list": [{"between": ["intermediate 1", "an adduct"], "is_a_saddle": true, "energy_kJ_per_mol": 31.0, "changing_bonds_ang": ["O–H 1.21", "O–H 1.20"]}, {"between": ["the products' complex", "intermediate 1"], "is_a_saddle": true, "energy_kJ_per_mol": 63.9, "changing_bonds_ang": ["O–B 1.81", "O–H 1.06", "O–H 1.44"]}, {"between": ["the products' complex", "an adduct"], "is_a_saddle": true, "energy_kJ_per_mol": 71.9, "changing_bonds_ang": ["O–B 1.62", "O–H 1.18", "O–H 1.24", "O–H 1.58"]}]}, "starts_in_the_search": 7478, "series": ["B–OSi(OH)₃, with OH or F on the centre, in which what changes is the number of F groups on the centre", "B(OH)₂ bound to a bridge, in which what changes is the group that leaves", "B(OH)₂–OSi(OH)₃ with each etchant"], "structures_ang": {"the separate cluster": ["O 2.422 1.452 0.560", "B 1.533 0.458 0.258", "O 1.956 -0.838 0.142", "O 0.203 0.745 0.060", "Si -1.135 -0.137 -0.262", "O -1.400 -1.011 1.094", "O -0.992 -1.056 -1.603", "O -2.360 0.864 -0.652", "H 2.009 2.328 0.617", "H 2.907 -0.954 0.293", "H -2.158 -1.614 1.121", "H -0.351 -1.783 -1.606", "H -2.633 1.546 -0.021"], "the reactants' complex": ["O -2.422 0.701 2.697", "Si -1.126 0.686 1.704", "O -1.506 0.932 0.132", "O -0.091 1.850 2.177", "O -0.521 -0.820 1.876", "B 0.354 -1.703 1.294", "O 0.056 -3.034 1.423", "O 1.474 -1.324 0.602", "O 1.097 1.595 -1.939", "O -0.228 2.159 -1.923", "O -1.949 -1.190 -1.370", "O 0.705 -1.069 -2.123", "O 2.025 1.335 0.590", "H -2.951 1.509 2.768", "H -1.771 0.138 -0.423", "H 0.760 1.857 1.673", "H 0.721 -3.613 1.021", "H 1.705 -0.360 0.642", "H 1.777 1.548 -0.346", "H 0.947 0.629 -2.141", "H -1.051 -1.232 -1.776", "H -2.561 -1.052 -2.108", "H 1.137 -1.613 -2.799", "H 1.105 -1.330 -1.265", "H 2.945 1.617 0.708", "H -0.632 1.786 -1.095"], "saddle 1": ["O -0.387 2.389 0.412", "Si -1.080 1.192 1.322", "O -2.499 1.675 1.982", "O -0.175 0.836 2.627", "O -1.223 -0.050 0.315", "B -1.331 -0.297 -1.097", "O -2.348 0.498 -1.707", "O -1.375 -1.727 -1.316", "O 0.335 1.486 -2.018", "O 0.085 0.087 -1.788", "O 1.978 -0.846 -0.610", "O 2.383 0.260 1.850", "O 0.676 -3.104 -0.168", "H -0.146 3.239 0.808", "H -3.237 1.875 1.388", "H 0.769 0.611 2.443", "H -2.443 0.318 -2.653", "H -1.534 -1.954 -2.243", "H 0.150 1.908 -1.137", "H 1.033 -0.333 -1.198", "H 2.128 -0.401 0.265", "H 1.630 -1.763 -0.397", "H 2.857 -0.379 2.407", "H 2.947 1.051 1.838", "H 0.926 -3.863 -0.717", "H -0.120 -2.707 -0.608"], "intermediate 1": ["O -0.301 2.120 0.092", "Si -1.057 1.123 1.141", "O -2.123 2.062 1.951", "O 0.040 0.437 2.184", "O -1.798 -0.089 0.401", "B -1.545 -1.029 -0.678", "O -2.779 -1.276 -1.376", "O -0.941 -2.264 -0.088", "O -0.811 0.693 -2.259", "O -0.445 -0.544 -1.605", "O 2.129 -0.564 -0.881", "O 1.117 -1.773 1.175", "O 2.342 2.019 0.017", "H 0.701 2.147 0.079", "H -2.764 1.637 2.540", "H 0.544 1.007 2.786", "H -2.641 -1.828 -2.158", "H -0.845 -2.981 -0.733", "H -0.612 1.361 -1.560", "H 2.698 -1.008 -1.528", "H 1.209 -0.546 -1.268", "H 1.693 -1.379 0.438", "H 0.221 -2.074 0.636", "H 0.817 -0.978 1.706", "H 2.731 2.614 -0.642", "H 2.420 1.113 -0.369"], "saddle 2": ["O -1.045 0.724 -3.264", "Si -1.281 0.512 -1.660", "O -2.665 -0.325 -1.489", "O -1.276 1.986 -0.976", "O -0.065 -0.401 -0.988", "B -0.118 -1.695 -0.134", "O -1.292 -2.411 -0.573", "O 1.092 -2.442 -0.310", "O -0.158 -1.305 1.306", "O -1.389 -0.606 1.618", "O -0.475 1.998 1.614", "O 1.833 0.497 1.844", "O 2.085 0.667 -0.734", "H -0.426 1.409 -3.559", "H -2.485 -1.223 -1.113", "H -1.009 2.065 -0.026", "H -1.536 -3.111 0.049", "H 1.870 -1.981 0.037", "H 2.800 0.126 -1.110", "H -1.100 0.337 1.685", "H -0.747 2.641 2.287", "H 0.454 1.753 1.816", "H 1.204 -0.268 1.809", "H 2.506 0.285 2.509", "H 2.187 0.644 0.270", "H 1.035 0.123 -0.910"], "intermediate 2": ["O -0.840 0.900 -3.207", "Si -1.204 0.544 -1.657", "O -2.535 -0.382 -1.542", "O -1.290 1.993 -0.946", "O 0.020 -0.363 -0.950", "B -0.049 -1.738 -0.020", "O -1.192 -2.465 -0.465", "O 1.186 -2.404 -0.191", "O -0.171 -1.265 1.359", "O -1.462 -0.647 1.575", "O -0.679 1.983 1.674", "O 1.706 0.681 1.981", "O 2.242 0.803 -0.656", "H -0.897 0.197 -3.871", "H -2.345 -1.262 -1.134", "H -1.111 2.062 0.027", "H -0.976 -3.040 -1.213", "H 1.944 -1.887 0.119", "H 2.996 0.265 -0.944", "H -1.229 0.309 1.690", "H -0.999 2.608 2.342", "H 0.258 1.776 1.898", "H 1.138 -0.123 1.906", "H 2.265 0.553 2.762", "H 2.272 0.806 0.334", "H 0.952 0.095 -0.874"], "saddle 3": ["O -2.600 -0.102 -1.454", "Si -1.191 0.699 -1.638", "O -1.131 2.147 -0.908", "O -0.926 1.070 -3.208", "O -0.036 -0.322 -1.026", "B -0.229 -1.833 0.055", "O -1.460 -2.350 -0.376", "O 0.921 -2.563 -0.234", "O -0.208 -1.257 1.370", "O -1.442 -0.568 1.670", "O -0.467 1.985 1.704", "O 1.852 0.551 1.899", "O 2.368 0.599 -0.767", "H -2.488 -0.981 -1.024", "H -0.911 2.171 0.057", "H -1.067 0.382 -3.875", "H -1.355 -2.946 -1.133", "H 1.727 -2.181 0.145", "H 2.395 0.604 0.220", "H -1.142 0.375 1.748", "H -0.714 2.627 2.387", "H 0.464 1.717 1.886", "H 1.239 -0.217 1.857", "H 2.426 0.402 2.666", "H 3.054 -0.027 -1.045", "H 0.922 0.017 -0.975"], "the products' complex": ["O 1.239 1.645 -1.178", "Si 0.666 0.444 -2.104", "O 1.421 0.656 -3.538", "O 1.072 -0.967 -1.347", "O -0.943 0.459 -2.389", "B -1.489 -1.221 0.635", "O -2.208 -0.258 -0.001", "O -1.503 -2.498 0.173", "O 0.007 -1.925 2.322", "O -0.742 -0.831 1.754", "O -2.090 2.210 0.980", "O 0.568 1.639 1.431", "O 2.277 -1.396 1.093", "H 1.039 1.649 -0.207", "H 1.114 0.155 -4.308", "H 0.594 -1.780 -1.571", "H -2.183 0.657 0.405", "H -0.934 -3.076 0.709", "H 0.920 -1.754 1.927", "H -1.523 0.183 -1.645", "H -2.227 2.857 0.270", "H -1.128 2.246 1.182", "H 1.190 1.925 2.119", "H 0.283 0.734 1.676", "H 2.663 -0.565 1.411", "H 1.917 -1.186 0.200"]}, "run_times": ["search by a learned potential (OrbMol-v2) plus a model of solvation (26 atoms): 637 s on 32 vCPUs (AMD EPYC).", "convergence of saddles, with the descents to their ends, by B3LYP-D4 in C-PCM water, in PySCF, 6 runs (26 atoms): 371 to 1,901 s each on 8 vCPUs (AMD EPYC, Intel Xeon).", "relaxation of the lowest candidates by B3LYP-D4 in C-PCM water, in PySCF, 4 runs (26 atoms): 344 to 493 s each on 8 vCPUs (AMD EPYC, Intel Xeon).", "vibrations by B3LYP-D4 in C-PCM water, in PySCF, 8 runs (13 to 26 atoms): 165 to 1,301 s each on 16 vCPUs (AMD EPYC).", "def2-TZVPD single points in PySCF, in four functionals in SMD water, and in ωB97M-V also in C-PCM and a vacuum, 15 runs (4 to 26 atoms): 22 to 1,559 s each on 4 vCPUs (AMD EPYC, Intel Xeon).", "search by a learned potential (OrbMol-v2) plus a model of solvation, 2 runs (13 atoms): 121 to 172 s each on 16 vCPUs (AMD EPYC).", "relaxation of the lowest candidates by B3LYP-D4 in C-PCM water, in PySCF, 5 runs (4 to 13 atoms): 19 to 233 s each on 4 vCPUs (AMD EPYC).", "vibrations by B3LYP-D4 in C-PCM water, in PySCF, 4 runs (4 to 13 atoms): 13 to 184 s each on 4 vCPUs (AMD EPYC, Intel Xeon).", "search by a learned potential (OrbMol-v2) plus a model of solvation, 3 runs (4 to 9 atoms): 60 to 236 s each on 4 vCPUs (AMD EPYC).", "ωB97M-V/def2-QZVPPD single point in SMD water, in PySCF, 7 runs (26 atoms): 210 to 266 s each on 16 vCPUs (AMD EPYC, Intel Xeon).", "ωB97M-V/def2-QZVPPD single point in SMD water, in PySCF, 2 runs (13 atoms): 65 to 142 s each on 4 vCPUs (AMD EPYC)."]}